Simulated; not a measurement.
{"step": "CH3N(CH3)CH2CH2NCH2* → CH3N(CH3)CH2CH2N* + CH2*", "face": "CoSi₂(110)", "about": "Part of a network of reactions for the thermal atomic layer deposition of CoSi2 on itself. The slab was cut from the crystal at rev-vdW-DF2's lattice (a = 5.349 Å), and is 7.6 Å thick, with its lowest 60% of atoms held and Co and Si outermost. In rev-vdW-DF2 its surface energy is 16% above that of the lowest face that was tried, (111), at chemical potentials midway between those of the film's equilibria with its two neighbouring solids. In rev-vdW-DF2's tests of this slab with Cl, CO and an adatom, a finer k-mesh than the energies' moved an energy of adsorption by up to 0.03 eV (1.8%), a wider cell (where the site was the same) by 0.02 eV (1.3%), and more held layers by 0.03 eV (1.8%), where the percentages are of those energies' mean size.", "method": "Plane-wave PAW DFT in our DFT code. rev-vdW-DF2 made the structures and vibrations, from starts that learned potentials proposed, and r²SCAN+rVV10, optB88-vdW and RPBE are single points on those structures. optB88-vdW is close kin to rev-vdW-DF2, so their agreement shows little, and RPBE has no dispersion, so it binds large fragments too weakly. A star marks what is adsorbed. Each fragment is alone in its cell on a clean face, where a film that grows is crowded and rough. Energies are electronic, with no zero-point energy unless they say so. The slab is Co30Si60, with its lowest 54 atoms held, in a cell of 1.21 nm² by 25 Å, with a dipole correction. Its k-mesh is 2×2 shifted for structures and 3×3 shifted for energies, which are extrapolated from a Gaussian smearing of 0.2 eV. Each energy had a search for lower electronic states. rev-vdW-DF2's also tested for a magnet, and the other methods have spin only where it found one. Wavenumbers are with the slab held still, so by the reduced mass the stretch of a bond to one of its atoms is too low, by up to about half where that atom is much the lighter. Reactants and products are each at their lowest found, and apart, from runs that aren't among those timed here. Free molecules and solids were relaxed in rev-vdW-DF2 too, in cells and meshes of their own, and each method has one cutoff for them and the slab. Atoms count as bonded within 1.22 times the sum of their covalent radii plus 0.1 Å, and hollows of different stacking aren't told apart.", "search": "The learned potential PET-MAD began 18 scans and 40 guesses with the bonds half made, and refined the lowest, which it also tried at 24 other places. Another learned potential climbed from 32 copies of the lowest tops. DFT tried 3 of the lowest paths, and a lower one may exist. Moves between sites and conformers are taken to be faster than the step. One calculator jumped between all these structures, which is the likely cause of any warning on its trajectory's energy.", "known_errors": ["Against 15 barriers of small molecules on Ru, Rh, Ir and NiAl, derived from measurements (three are those of functionals that match molecular beams, one of them RPBE), the mean absolute error was 0.41 eV (46% of the mean size) in rev-vdW-DF2, 0.50 (55%) in r²SCAN+rVV10, 0.35 (39%) in optB88-vdW and 0.16 (18%) in RPBE. On average rev-vdW-DF2 put the 7 from the gas 0.56 eV (77%) too low, the 5 splittings on the surface 0.29 eV (31%) too low and the 3 recombinations 0.28 eV (22%) too high. In rev-vdW-DF2, 29 differences between them of over 0.2 eV (0.87 on average) were 58% off, and 86% had the right sign. So rev-vdW-DF2 missed our pass mark (0.2 eV and 25%, with differences under 50% off and 85% right in sign). RPBE met it. Trends between faces are barely tested. No measured case had a halogen, a precursor or a large ligand, or was on Mo or a silicide.", "A random 162 steps were searched again on PET-MAD alone, about three times as hard and from another seed. In rev-vdW-DF2 its top was over 0.1 eV lower (about 14% of a typical barrier) in 24, and that much higher in 11. Only 10 of the lower ones were converged saddles that lead to the products, and those were at most 0.5 eV lower.", "As a test of the program alone, VASP made r²SCAN+rVV10 single points on the same structures for 1099 steps of smaller fragments without spin. Its barriers differed from our DFT code's by a mean 0.004 eV (0.6% of their mean size), and by at most 0.03."], "outcome": "The top is a saddle that was converged on DFT's forces, with a negative curvature along its mode. DFT relaxations from its two sides gave the structures before and after it. Those could stop at 0.05 eV/Å, so either may be a shelf and no true minimum.", "top_above_the_reactants_eV": {"rev-vdW-DF2": 0.78, "r²SCAN+rVV10": 0.76, "optB88-vdW": 0.85, "RPBE": 0.91, "range": "0.15 eV, 18% of their mean size (0.09 eV without RPBE)"}, "top_above_the_free_molecule_eV": {"rev-vdW-DF2": -1.83, "r²SCAN+rVV10": -2.21, "optB88-vdW": -1.85, "RPBE": -0.11, "range": "2.10 eV, 140% of their mean size (0.38 eV without RPBE)", "signs": "agree"}, "reaction_energy_eV": {"rev-vdW-DF2": -0.88, "r²SCAN+rVV10": -0.98, "optB88-vdW": -0.89, "RPBE": -0.87, "range": "0.11 eV, 12% of their mean size (0.10 eV without RPBE)", "signs": "agree"}, "rates": {"about": "By transition-state theory, at kT/h over the highest in free energy of the top and the two sides, with no tunnelling, diffusion or count of equivalent paths. Where two fragments meet, a constant is per site, and is to be multiplied by both coverages. The adsorbate's atoms vibrate harmonically on a rigid slab, with imaginary modes and those under 50 cm⁻¹ raised to that, which understates the entropy of what is loosely bound.", "°C": [200, 300, 400], "forward": {"rev-vdW-DF2_zero_point_change_to_the_top_eV": -0.09, "rev-vdW-DF2_prefactor_over_the_top_at_300_°C_per_s": "6.8e+12", "log10_rate_constant_per_s": {"rev-vdW-DF2": [5.3, 6.7, 7.7], "r²SCAN+rVV10": [5.6, 6.9, 7.8], "optB88-vdW": [4.6, 6.1, 7.2], "RPBE": [4.0, 5.6, 6.7], "range": [1.6, 1.3, 1.1], "range_without_RPBE": [1.0, 0.8, 0.6]}}, "backward": {"rev-vdW-DF2_zero_point_change_to_the_top_eV": -0.03, "rev-vdW-DF2_prefactor_over_the_top_at_300_°C_per_s": "6.9e+12", "log10_rate_constant_per_s": {"rev-vdW-DF2": [-4.6, -1.5, 0.7], "r²SCAN+rVV10": [-5.4, -2.2, 0.1], "optB88-vdW": [-5.5, -2.3, 0.0], "RPBE": [-5.9, -2.6, -0.2], "range": [1.3, 1.1, 0.9], "range_without_RPBE": [0.9, 0.8, 0.7]}}, "from_the_gas": {"about": "Of an ideal gas that is trapped at every collision, and then either leaves or takes this step, on 15 sites a nm².", "collisions_per_site_and_s_at_10_Pa": [8100.0, 7300.0, 6800.0], "log10_chance_per_collision": {"rev-vdW-DF2": [0.0, 0.0, 0.0], "r²SCAN+rVV10": [0.0, 0.0, 0.0], "optB88-vdW": [0.0, 0.0, 0.0], "RPBE": [-6.6, -6.7, -6.7], "range": [6.6, 6.7, 6.7], "range_without_RPBE": [0.0, 0.0, 0.0]}}}, "in_rev-vdW-DF2": {"apart": {"CH3N(CH3)CH2CH2NCH2*": "C to 1 Si; N to 1 Si", "CH2*": "C to 2 Si", "CH3N(CH3)CH2CH2N*": "N to 1 Co; N to 2 Si"}, "along_the_path": {"before": {"eV_against_the_top_on_the_structures_mesh": -0.5, "parting_C1–N4_Å": 1.52, "bonded": "C to 1 Co and 1 Si; N to 2 Si; N to 1 Co"}, "top": {"eV_against_the_top_on_the_structures_mesh": 0.0, "parting_C1–N4_Å": 2.07, "bonded": "C to 1 Co and 1 Si; N to 2 Si; N to 1 Co"}, "after": {"eV_against_the_top_on_the_structures_mesh": -1.41, "parting_C1–N4_Å": 3.26, "bonded": "C to 1 Co and 1 Si; N to 2 Si; N to 1 Co"}}, "at_the_top": {"bonds_to_the_slab_Å": {"C1–Co(s)": [1.92], "C1–Si(s)": [2.24], "N4–Si(s)": [1.81, 1.82], "N11–Co(s)": [2.23]}, "own_bonds_Å": {"N4–C5": 1.46, "C5–C8": 1.53, "C8–N11": 1.5, "N11–C12": 1.48, "N11–C16": 1.49}, "bader_charge_e": -1.46, "bader_charges_e": {"C1": -0.37, "N4": -1.61, "C5": 0.34, "C8": 0.29, "N11": -0.92, "C12": 0.29, "C16": 0.28}, "work_function_eV": {"clean": 5.09, "with_it": 3.84}, "d_band_centre_of_the_bonded_atoms_when_clean_eV": -1.17, "largest_move_of_a_slab_atom_Å": 0.23, "wavenumbers_cm-1": "329i 85 97 116 159 186 228 237 245 301 313 356 415 434 458 502 522 636 646 764 833 885 936 968 1000 1016 1032 1078 1085 1132 1154 1203 1231 1283 1320 1328 1357 1386 1410 1417 1421 1427 1435 1444 1451 2883 2887 2894 2898 2924 2939 2956 2994 3001 3012 3035 3039", "structure_Å": "C1 0.00 0.00 1.38; H2 -0.26 -0.34 2.39; H3 0.72 0.83 1.41; N4 1.63 -1.26 1.19; C5 2.04 -1.90 2.44; H6 1.26 -1.72 3.21; H7 2.08 -2.99 2.29; C8 3.36 -1.36 2.97; H9 3.44 -0.28 2.73; H10 3.38 -1.45 4.08; N11 4.60 -2.02 2.45; C12 4.69 -3.38 3.04; H13 3.84 -4.00 2.71; H14 5.61 -3.86 2.70; H15 4.68 -3.31 4.14; C16 5.75 -1.26 3.00; H17 5.73 -1.28 4.10; H18 5.71 -0.22 2.65; H19 6.69 -1.71 2.64; Co(s) -1.41 -0.21 0.10; Si(s) 0.36 -1.71 -0.02; Si(s) 2.85 -0.67 -0.04; Co(s) 4.74 -2.04 0.23"}}, "notes": ["No barrier was sought between the gas and its adsorbed state."], "run_times": ["a search for a fragment's poses with the learned potential PET-MAD (109 atoms): 1,273 s on 16 vCPUs (AMD EPYC).", "a search for a step's saddles with the learned potential PET-MAD (109 atoms): 595 s on 16 vCPUs (AMD EPYC).", "rev-vdW-DF2 search for a saddle and its ends in our DFT code, with the learned potential PET-MAD choosing the steps, 2 runs (109 atoms): 570 to 1,979 s each on 16 vCPUs (Intel Xeon).", "rev-vdW-DF2 relaxation of a slab in our DFT code (90 atoms): 25 s on 16 vCPUs (AMD EPYC).", "rev-vdW-DF2 single point on a slab in our DFT code, with a search for lower electronic states, 3 runs (90 to 109 atoms): 59 to 470 s each on 16 vCPUs (AMD EPYC, Intel Xeon).", "r²SCAN+rVV10 single point on a slab in our DFT code, with a search for lower electronic states, 2 runs (90 to 109 atoms): 132 to 172 s each on 16 vCPUs (AMD EPYC).", "optB88-vdW single point on a slab in our DFT code, with a search for lower electronic states, 2 runs (90 to 109 atoms): 74 to 154 s each on 16 vCPUs (AMD EPYC, Intel Xeon).", "RPBE single point on a slab in our DFT code, with a search for lower electronic states, 2 runs (90 to 109 atoms): 38 to 54 s each on 16 vCPUs (AMD EPYC).", "searches for saddles and their ends with a learned potential, and not DFT (109 atoms): 13 s on one shared H100.", "rev-vdW-DF2 force constants of an adsorbate by finite differences in our DFT code, 4 runs (109 atoms): 477 to 678 s each on 16 vCPUs (AMD EPYC, Intel Xeon)."]}